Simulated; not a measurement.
{"formula": "Sr3Ti2O7", "space_group": "I4/mmm", "property": "point defect", "of": {"defect": "Pm on Sr's site", "site": ["Sr", "4e", 0, 0, 0.1843]}, "method": {"name": "HSE06 supercell at one k-point, with the atoms relaxed from where r²SCAN left them after a search in PBEsol, and corrected for its size, with r²SCAN's changes of energy in a larger supercell of 240 atoms, with the 4f electrons of Pm held in the core, as many as Pm³⁺ has", "program": "VASP 6.6.1, with our DFT code for the band gap and the permittivities, and pydefect 0.10.1 for the correction", "known_error": "This sort of defect wasn't checked systematically, but donors' levels deeper than 0.1 eV were 0.3 eV from measured ones on average, and anion vacancies' 0.5 eV; any level at which the 4f shell of Pm gains or loses an electron is missing, and so is any charge that needs one; those tests had no larger supercell and no relaxation in the hybrid."}, "notes": ["Only the nearest neighbours are listed, so longer bonds may be left out. An element's sites are numbered in the order in which the structure lists them.", "A shallow level's depth isn't the hybrid's own, since the model takes its mass and permittivity from the study in r²SCAN. In such a compound of Ti, HSE06's gap may be too wide as well as too narrow, and the levels' depths err with it.", "The remaining notes are on the crystal's structure and ground state.", "The gap in r²SCAN is typically 20 to 30% too narrow, by our tests."], "caution": "Some of these results are doubtful; see the notes after them.", "values": {"host_band_gap_eV": 3.46, "stable_charges": [1, 0], "transition_levels": [{"charges": "+1/0", "above_valence_band_eV": 3.46, "below_conduction_band_eV": 0.0, "kind": "shallow donor"}]}, "structure": {"cell": {"a": 3.902, "c": 20.343}, "sites": [["Sr", "2a", 0, 0, 0], ["Sr", "4e", 0, 0, 0.1843], ["Ti", "4e", 0, 0, 0.4024], ["O", "2b", 0, 0, 0.5], ["O", "4e", 0, 0, 0.3064], ["O", "8g", 0, 0.5, 0.0961]], "relaxed_in": "r²SCAN", "starting_structure": "a measured one from the Crystallography Open Database"}, "ground_state": {"method": "r²SCAN", "program": "our DFT code", "energy_above_hull_meV_per_atom": 0, "magnetic_order": "none"}, "notes_on_the_results": {"notes": ["Charges from +1 to −1 were calculated, in a supercell of 108 atoms whose images lie 11.7 Å apart. There, at one mean-value k-point, away from Γ, VASP relaxed 24 defect structures with PBEsol, and then, with r²SCAN, the best at each charge that the defect held. A relaxation stops, often at its first step in the second functional, once it is predicted to gain under 4 meV more in the first or 8 meV in the second, and that gain is counted. One that runs out of steps may have up to 50 meV left. The size correction (after Kumagai and Oba) uses a static permittivity of 28 to 183 by axis. Each of two sites of Sr had its own search through the charges. The numbers here are for the site Sr2, on which the defect costs least in r²SCAN, to within 0.05 eV, at a charge of +1.", "VASP then relaxed the perfect cell and two of the defect's structures in HSE06, on the same lattice. The perfect cell's atoms moved by up to 0.01 Å, which gained 0.03 eV, and the defect's structures were given the same moves beforehand. The valence-band top is the perfect cell's highest level, moved by r²SCAN's step from its k-point to the true top. The gap of 3.46 eV is HSE06's by our DFT code on r²SCAN's structure, plus the 0.02 eV by which relaxing widened it at the cell's k-point.", "With r²SCAN, VASP also relaxed the states that are stable or nearly so in a larger supercell, of 240 atoms whose images lie 15.3 Å apart, and corrected them likewise. That changed their energies by −0.02 eV at +1. HSE06 wasn't run in that cell, and its energies at those charges are given the same changes.", "As the Fermi level rises through the gap, the defect's charge goes from +1 to 0. (+1/0) is shallow: no deeper state of its electron was found, and a hydrogen-like model with a calculated band mass of 0.66 free-electron masses binds it by under 0.01 eV. No negative state was found to be stable in the gap.", "Counting from the valence-band top, the study from r²SCAN's energies, in HSE06's gap of 3.44 eV on r²SCAN's structure, has (+1/0) shallow, under 0.01 eV from the conduction-band bottom by a hydrogen-like model.", "At a charge of +1, it has 9 O at 2.40 to 2.62 Å, where Sr had 9 O at 2.50 to 2.77 Å.", "In HSE06 some of the charge is in a band at a charge of 0, so that state is left out.", "The defect's own relaxation in HSE06 gained 0.02 eV at +1.", "The 4f electrons of Pm are held in the core, so any band edge, level or trapping that they would bring is left out. At a charge of −1 the extra electrons spread widely from each of the search's usual starting structures that settled in PBEsol, whose conduction band lies too low. So four distorted starting structures were relaxed again at a k-point where that band lies 0.58 eV higher. None gave a settled structure with those electrons localised in the gap. A DX centre isn't ruled out.", "The levels on the other site are only for information, and are from r²SCAN's energies in the first supercell, counted from HSE06's valence-band top. On Sr1 it costs 0.26 eV more in mid-gap, and has (+1/0) shallow, under 0.01 eV from the conduction-band bottom by a hydrogen-like model.", "These further numbers aren't settled. A state at a charge of 0 isn't counted, since some of the charge is in a band. If it is counted, then by HSE06's own states, at +1 and 0, (+1/0) lies 0.02 eV inside the conduction band. The energy of so spread an electron depends on the cell. At its one k-point, the perfect crystal's lowest empty level lies 0.17 eV above the conduction-band bottom, and the electron gains up to 0.09 eV by exchange with itself."]}, "run_times": {"this_property": ["Our DFT code, r²SCAN single point (12 atoms, 64 k-points): 7 s on 4 vCPUs (AMD EPYC).", "Our DFT code, HSE06 single point with band energies (12 atoms, 64 k-points, bands at 4 k-points): 12 min on 16 vCPUs (AMD EPYC).", "Our DFT code, r²SCAN single point with band energies (12 atoms, 144 k-points, bands at 4 k-points): 9 s on 4 vCPUs (AMD EPYC).", "Our DFT code, r²SCAN DFPT Γ-point phonons, permittivity and Born charges with their ground state (12 atoms, 100 k-points, further k-points of its own for the field's response): 16 s on 16 vCPUs (AMD EPYC).", "pydefect, finite-size charge corrections, 26 runs: 2 to 4 s each on 4 vCPUs, summing to 68 s.", "Its runs, timed or not, include those on the perfect crystal, and the semilocal search for the defect's structures."]}}